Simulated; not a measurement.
{"formula": "BaCaO2", "space_group": "Pnma", "property": "doping limits", "method": {"name": "r²SCAN supercells of the charged native defects, at one k-point, corrected for their size, and set against HSE06's band edges", "program": "VASP 6.6.1, with our DFT code for the band edges and the permittivity, and pydefect 0.10.1 for the correction", "known_error": "Where two crystals' limits differed by 0.75 eV or more, the one with the lower value had reached the higher measured carrier density in 26 of 26 p-type pairs, mostly against three oxides, and 36 of 47 n-type ones, and in wide gaps the limits can be too hopeful by 0.7 eV or more."}, "notes": ["The limits are from vacancies of Ba, Ca and O; interstitial Ba, Ca and O; the antisites O on Ba, O on Ca, Ba on O and Ca on O. Net charges are in brackets, with any spin. With its electrons paired, each is taken at its usual charges, or, if it has none, at growing charges of both signs, up to one that is too great for it, and beyond 4 only as far as its ions' full charges lead. Unpaired electrons are tried where one of those states has a level for them. A listed state needn't be the defect's stable one anywhere in the gap, and at a high charge may include carriers that the host traps beside it. The supercell has 64 atoms, and its images lie 9.7 Å apart. There, at one mean-value k-point, away from Γ, VASP relaxed 67 defect structures with PBEsol, and then, with r²SCAN, each defect's best at each charge that it held. A relaxation stops, often at its first step in the second functional, once it is predicted to gain under 4 meV more in the first or 8 meV in the second, and that gain is counted. One that runs out of steps may have up to 50 meV left. The size correction (after Kumagai and Oba) uses a static permittivity of 15.0 to 18.8 by axis.", "A limit is the Fermi level at which the first of these native defects costs nothing, and says nothing of whether a dopant dissolves or is shallow.", "The remaining notes are on the crystal's structure and ground state.", "The gap in r²SCAN is typically 20 to 30% too narrow, by our tests."], "caution": "Some of these results are doubtful; see the notes after them.", "structure": {"cell": {"a": 6.256, "b": 3.713, "c": 12.127}, "sites": [["Ba", "4c", 0.0896, 0.25, 0.1421], ["Ca", "4c", 0.413, 0.25, 0.8926], ["O", "4c", 0.1561, 0.25, 0.752], ["O", "4c", 0.2158, 0.25, 0.4817]], "relaxed_in": "r²SCAN", "starting_structure": "a calculated one from the Materials Project"}, "values": {"host_band_gap_eV": 4.27, "p_type_limit_above_valence_band_eV": 0.24, "n_type_limit_below_conduction_band_eV": -0.12, "growth_for_these_limits": "the best for each doping", "are_only_lower_bounds": true}, "ground_state": {"method": "r²SCAN", "program": "our DFT code", "energy_above_hull_meV_per_atom": 59, "magnetic_order": "none"}, "notes_on_the_results": {"notes": ["Aligned by the mean electrostatic potential, HSE06's valence-band top lies 0.72 eV below r²SCAN's, and its conduction-band bottom 0.33 eV above r²SCAN's, whose gap is 3.22 eV with the supercell's settings. The chemical potentials are bounded by the crystal's competing phases, calculated in our DFT code with r²SCAN at 0 K, and by O₂ at 1000 K and 1 bar, with free energies from CODATA and the NIST-JANAF tables. Any lower form of its own formula is ignored. These energies put the crystal 59 meV per atom above its competing phases of other formulas, so it is taken as level with them, which narrows the chemical potentials' range or fixes them. No growth is in equilibrium with so unstable a crystal. Its own atoms' chemical potentials are on average 0.06 eV higher than those that are used, and one element's may be many times that, which could shift a limit either way.", "p-type limit: 0.24 eV, counted from the valence-band top into the gap. With the Fermi level there, the O vacancy (2+) costs nothing. This is with chemical potentials, counted from the elements at 0 K, of −4.42 eV for Ba, −5.34 eV for Ca and −1.10 eV for O, in equilibrium with O₂ gas at 1000 K and 1 bar, solid BaO from the Materials Project and solid CaO from the Materials Project.", "In that growth, with the Fermi level at the valence-band top, the formation energies, in the order in which the donors would pin it, are −0.48 eV for the O vacancy (2+), 2.44 eV for Ca on O (4+), 3.11 eV for Ba on O (4+), 2.34 eV for interstitial Ca (2+), 4.48 eV for Ca on O (3+, spin 1/2), 1.86 eV for the O vacancy (+, spin 1/2), 5.99 eV for Ba on O (3+, spin 1/2), 4.10 eV for interstitial Ba (2+), 7.81 eV for Ca on O (2+), 8.98 eV for Ba on O (2+, spin 1), 7.84 eV for interstitial Ba (+, spin 1/2) and 12.27 eV for Ba on O (+, spin 1/2). Around the O vacancy (2+), its 2 nearest Ca (at first 2.33 Å away) move about 0.25 Å outwards, and its 4 nearest Ba (at first 2.73 to 2.78 Å away) move about 0.2 Å outwards.", "n-type limit: −0.12 eV, counted from the conduction-band bottom into the gap, and so inside the band. Only with the Fermi level there would the Ca vacancy (2−) cost nothing. In a gap this wide, the error in that edge leaves it open whether n-type doping is hindered. This is with chemical potentials, counted from the elements at 0 K, of −0.06 eV for Ba, −0.98 eV for Ca and −5.46 eV for O, in equilibrium with solid BaO from the Materials Project, solid CaO from the Materials Project and solid Ba₂O from our own calculations. The limit depends on how stable solid Ba₂O really is, for which only a predicted structure was used.", "In that growth, with the Fermi level at the conduction-band bottom, the formation energies, in the order in which the acceptors would pin it, are 0.23 eV for the Ca vacancy (2−), 0.52 eV for the Ba vacancy (2−), 1.80 eV for O on Ca (4−), 1.05 eV for interstitial O (2−), 2.64 eV for O on Ba (4−), 4.04 eV for O on Ca (3−, spin 1/2), 4.37 eV for O on Ba (3−, spin 1/2), 8.89 eV for Ca on O (4−), 5.37 eV for O on Ca (2−), 8.26 eV for Ca on O (3−, spin 1/2), 5.89 eV for O on Ba (2−), 3.39 eV for interstitial O (−, spin 1/2), 7.46 eV for Ba on O (2−), 7.87 eV for Ca on O (2−), 4.50 eV for the Ba vacancy (−, spin 1/2), 6.86 eV for Ca on O (−, spin 1/2), 7.53 eV for Ba on O (−, spin 1/2) and 9.86 eV for O on Ba (−, spin 1/2). Where a defect costs more at a greater charge, by these energies it never takes that charge with the Fermi level in the gap. Around the Ca vacancy (2−), its 5 nearest O (at first 2.29 to 2.43 Å away) move about 0.25 Å outwards.", "HSE06 often falls short in a gap this wide. DD-RSH-CAM, a hybrid whose exact exchange follows the crystal's screening in r²SCAN, puts the band edges 5.7 eV apart, by our DFT code and without spin–orbit coupling. In oxides that is often 0.5 eV or more too wide. With its edges in place of HSE06's, the same defects would give a p-type limit of 1.18 eV and an n-type limit of 0.34 eV. In our tests on four oxides and nitrides, published n-type limits lay within about 0.2 eV of DD-RSH-CAM's, and three p-type ones between the two hybrids'.", "O on Ba (2+), O on Ba (+), O on Ca (2+), O on Ca (+), the Ca vacancy (−) and O on Ca (−) are left out, since each doesn't hold that charge here, and takes electrons from the valence band or from distant atoms. Ba on O (4−) and Ba on O (3−) are left out, since each doesn't hold that charge here, and gives electrons to the conduction band or to distant atoms. Whether a defect holds a charge was tested only in PBEsol or r²SCAN, so a state that is left out might be held with the Fermi level between r²SCAN's band edge and HSE06's. Both limits lie beyond r²SCAN's own band edges, so such a state could pin the Fermi level sooner. A hole or an electron in a wide orbital that is made of a band's own states is taken to move with that band's edge from r²SCAN to HSE06. The formation energies above include that change, which is 0.72 eV for the Ba vacancy (−, spin 1/2), 0.72 eV for O on Ba (−, spin 1/2) and 0.67 eV for Ca on O (2−).", "A self-trapped hole in the perfect crystal, which isn't counted here, costs nothing with the Fermi level 0.44 eV above the valence-band top, so by this method it pins the Fermi level there first."]}, "run_times": {"this_property": ["Our DFT code, r²SCAN single point (16 atoms, 30 k-points): 11 s on 4 vCPUs (AMD EPYC).", "Our DFT code, HSE06 single point with band energies (16 atoms, 30 k-points, bands at 1 k-point): 40 s on 16 vCPUs (AMD EPYC).", "Our DFT code, r²SCAN single point with band energies (16 atoms, 64 k-points, bands at 4 k-points): 14 s on 4 vCPUs (AMD EPYC).", "Our DFT code, r²SCAN DFPT Γ-point phonons, permittivity and Born charges with their ground state (16 atoms, 30 k-points, further k-points of its own for the field's response): 34 s on 16 vCPUs (AMD EPYC).", "pydefect, finite-size charge corrections, 98 runs: 2 to 3 s each on 4 vCPUs, summing to 4.2 min.", "Our DFT code, r²SCAN DFPT permittivity and Born charges with their ground state (16 atoms, 30 k-points, further k-points of its own for the field's response): 13 s on 16 vCPUs (AMD EPYC).", "Our DFT code, RPA@r²SCAN dielectric matrix at one q-point with its ground state (16 atoms, 4 k-points, 1,175 empty bands, 150 eV screening cutoff): 52 s on 16 vCPUs (AMD EPYC).", "Our DFT code, DD-RSH-CAM single point (16 atoms, 30 k-points): 51 s on 16 vCPUs (AMD EPYC).", "Our DFT code, DD-RSH-CAM's screened stand-in single point with band energies (16 atoms, 30 k-points, bands at 1 k-point): 92 s on 16 vCPUs (AMD EPYC).", "Its runs, timed or not, include those on the perfect crystal, and any on an element, but not those behind its hull of competing phases."]}}